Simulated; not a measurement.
{"material": "amorphous Si₀.₇Y₀.₃O₁.₈₅ on 4H-SiC", "family": "amorphous insulators on GaN and silicon carbide", "design": {"channel": "4H-SiC", "host": "Si", "guest": "Y", "share": 0.3, "nitrogen": 0}, "what": "one cell of amorphous Si₀.₇Y₀.₃O₁.₈₅", "formula": "Y12O74Si28", "method": "Quenched from the melt with the learned potential PET-MAD, which also gave the vibrations, and relaxed with its cell in r²SCAN (our DFT code). The gap with vibrations is from one snapshot, so its difference from the gap at rest is noisy. A gap is at Γ. It passes over one filled level for every 20 anions, and up to as many empty ones that are spread over fewer than ten atoms. The optical permittivity is from r²SCAN in VASP.", "check_against_measurements": {"summary": "Barriers for holes were compared with 18 photoemission values from three groups, mostly of simple oxides on GaN. A change of insulator within one group's values was 0.63 eV off, against 1.03 eV for predicting no change, but among the metal oxides alone it was hardly better than predicting no change. Barriers for electrons failed the same check (1.6 eV off, no better than no change), and oxynitrides, the interface's own dipole and the other properties are unchecked.", "properties": {"barrier for holes": {"bar": "missed, with an error in a change of 0.63 eV, where 0.5 was allowed and predicting no change gives 1.03", "least_change_taken_as_resolved": "0.65 eV"}}, "failed": {"barrier for electrons": "an error in a change of 1.63 eV, against a bar of 0.50 and 1.60 for predicting no change"}}, "known_limit": "Against 12 measured cases on GaN and SiC, ten of this method's conduction edges were within about 0.8 eV, as often high as low. MgO's was about 3 eV too low, and that of an oxide of Al and Ti 1.5 eV too high. So a change in the barrier for electrons between insulators was no better than predicting none.", "caveats": ["By our own rule, a cell is partly crystallised if its cations' strongest Bragg peak is over half a perfect crystal's. Glassy ones have 0.15 to 0.4 of it, and some lie between.", "The hybrid's gaps of these glasses can miss those of real films by about 2 eV either way. Silica's is 9.9 eV against a measured 8.9 (Afanas'ev and Stesmans, 2000), and MgO's barriers on GaN are 2.3 eV for holes and 0.1 for electrons, against a measured 1.2 and 2.8 (Supardan and colleagues, 2019)."], "quench_ps": 13.8, "partly_crystallised": false, "density_g_cm3": 3.129, "optical_permittivity_zz": 2.602, "gap_ev": {"r2scan": 4.845, "hse06": 5.959, "dielectric_dependent_pbe0": 8.044, "dielectric_dependent_pbe0_with_vibrations": 7.554}, "cations": {"Si": {"anions_around": 4.036, "median_bond_angstrom": 1.626}, "Y": {"anions_around": 6.583, "median_bond_angstrom": 2.326}}, "largest_force_left_ev_angstrom": 0.051, "structure_from_learned_potential": {"lattice_angstrom": [[11.78, 0.0, 0.0], [0.0, 11.78, 0.0], [0.0, 0.0, 11.78]], "sites_fractional": [["Y", 0.3678, 0.2716, 0.8607], ["Si", 0.5056, 0.7697, 0.1613], ["Si", 0.6647, 0.6717, 0.8414], ["Si", 0.7672, 0.2497, 0.242], ["Si", 0.2677, 0.9972, 0.734], ["O", 0.5392, 0.6736, 0.5137], ["O", 0.7304, 0.3252, 0.3527], ["O", 0.7411, 0.4052, 0.9825], ["Si", 0.0559, 0.3819, 0.8147], ["O", 0.2374, 0.2895, 0.5843], ["O", 0.2193, 0.7746, 0.2428], ["O", 0.4651, 0.2836, 0.7146], ["Si", 0.236, 0.7879, 0.3762], ["O", 0.065, 0.1283, 0.1263], ["O", 0.5908, 0.4964, 0.1394], ["O", 0.0392, 0.0951, 0.916], ["O", 0.2045, 0.8817, 0.7776], ["O", 0.1786, 0.6744, 0.4368], ["O", 0.6456, 0.2521, 0.1694], ["Si", 0.1765, 0.1727, 0.5562], ["O", 0.9422, 0.3547, 0.887], ["Y", 0.7674, 0.3235, 0.5391], ["Si", 0.4598, 0.6733, 0.4006], ["Si", 0.3158, 0.3159, 0.2802], ["O", 0.2075, 0.0607, 0.6302], ["O", 0.2467, 0.5293, 0.6856], ["Y", 0.289, 0.4481, 0.5206], ["O", 0.8073, 0.7309, 0.2554], ["O", 0.1161, 0.4977, 0.8609], ["Si", 0.1545, 0.4812, 0.2025], ["O", 0.009, 0.0444, 0.363], ["Y", 0.6901, 0.961, 0.9541], ["Si", 0.8747, 0.0454, 0.3773], ["O", 0.3373, 0.4561, 0.8878], ["O", 0.0289, 0.3929, 0.6807], ["O", 0.3661, 0.7723, 0.4176], ["O", 0.7575, 0.7343, 0.4808], ["Y", 0.8157, 0.6681, 0.6389], ["O", 0.8638, 0.3096, 0.1703], ["Y", 0.4194, 0.4961, 0.0582], ["O", 0.7991, 0.6668, 0.8327], ["Si", 0.9913, 0.4973, 0.6021], ["O", 0.3991, 0.967, 0.7281], ["Si", 0.5124, 0.6261, 0.6397], ["Si", 0.1559, 0.162, 0.9033], ["O", 0.9614, 0.8758, 0.8659], ["O", 0.8041, 0.1214, 0.2859], ["O", 0.5244, 0.7052, 0.2819], ["O", 0.4946, 0.3092, 0.9941], ["Si", 0.2089, 0.1116, 0.1383], ["Si", 0.1452, 0.0216, 0.3634], ["O", 0.9163, 0.8185, 0.6719], ["O", 0.0014, 0.616, 0.668], ["O", 0.407, 0.3785, 0.1973], ["O", 0.2249, 0.202, 0.0141], ["O", 0.9616, 0.7099, 0.4074], ["Si", 0.432, 0.9957, 0.0808], ["O", 0.8573, 0.4843, 0.5695], ["O", 0.1951, 0.0128, 0.2397], ["O", 0.199, 0.13, 0.428], ["O", 0.1479, 0.2786, 0.8271], ["O", 0.2128, 0.4088, 0.3073], ["O", 0.6076, 0.5792, 0.9335], ["O", 0.2694, 0.2065, 0.2191], ["O", 0.9589, 0.0278, 0.6945], ["O", 0.8506, 0.0543, 0.0272], ["O", 0.387, 0.3113, 0.3969], ["O", 0.0386, 0.1913, 0.5687], ["Si", 0.8899, 0.924, 0.753], ["Si", 0.6762, 0.5124, 0.035], ["Si", 0.5474, 0.3686, 0.65], ["O", 0.6344, 0.6282, 0.7081], ["O", 0.7677, 0.9647, 0.7931], ["O", 0.4206, 0.5413, 0.3928], ["O", 0.6064, 0.7925, 0.864], ["O", 0.8386, 0.913, 0.3739], ["O", 0.2971, 0.0149, 0.0677], ["Si", 0.7644, 0.7261, 0.1285], ["Y", 0.0833, 0.7421, 0.7826], ["Si", 0.2478, 0.5394, 0.8211], ["Y", 0.9215, 0.4335, 0.0604], ["O", 0.8344, 0.8084, 0.0411], ["O", 0.4204, 0.7047, 0.0726], ["O", 0.6372, 0.7755, 0.1094], ["O", 0.027, 0.9233, 0.07], ["O", 0.6718, 0.368, 0.7129], ["O", 0.8456, 0.1082, 0.5012], ["O", 0.8443, 0.2212, 0.6823], ["O", 0.0871, 0.4077, 0.1137], ["O", 0.4241, 0.6965, 0.7091], ["O", 0.2497, 0.5531, 0.1316], ["Si", 0.573, 0.2126, 0.056], ["Si", 0.0611, 0.6172, 0.3959], ["Si", 0.9645, 0.8277, 0.9958], ["Y", 0.5422, 0.396, 0.3304], ["O", 0.1767, 0.9014, 0.4263], ["O", 0.4773, 0.4902, 0.6341], ["O", 0.4941, 0.1143, 0.1127], ["O", 0.2518, 0.6689, 0.8753], ["O", 0.7831, 0.5943, 0.0831], ["O", 0.5858, 0.3443, 0.5187], ["O", 0.2584, 0.098, 0.8345], ["Si", 0.8387, 0.7749, 0.3836], ["Si", 0.9848, 0.0562, 0.0421], ["O", 0.0648, 0.5687, 0.2664], ["O", 0.4622, 0.8993, 0.1779], ["Si", 0.9258, 0.1327, 0.6157], ["Y", 0.7647, 0.2751, 0.8479], ["Y", 0.2215, 0.726, 0.0759], ["Y", 0.4173, 0.8229, 0.8343], ["O", 0.0617, 0.5045, 0.4819], ["O", 0.6521, 0.1585, 0.9543], ["O", 0.4919, 0.9511, 0.9659], ["O", 0.0465, 0.7192, 0.9853]]}, "structure_after_r2scan": {"lattice_angstrom": [[12.198, 0.247, -0.276], [0.247, 11.247, -0.061], [-0.276, -0.061, 11.76]], "sites_fractional": [["Y", 0.3716, 0.267, 0.8572], ["Si", 0.5181, 0.7658, 0.1732], ["Si", 0.6719, 0.6492, 0.8454], ["Si", 0.7588, 0.2551, 0.2561], ["Si", 0.2705, 0.9888, 0.7185], ["O", 0.5563, 0.6566, 0.5245], ["O", 0.7171, 0.3208, 0.3702], ["O", 0.7329, 0.3823, 0.9894], ["Si", 0.0569, 0.4095, 0.8125], ["O", 0.2311, 0.2955, 0.5745], ["O", 0.2574, 0.7659, 0.2561], ["O", 0.4655, 0.255, 0.7163], ["Si", 0.2547, 0.7821, 0.3897], ["O", 0.0787, 0.1388, 0.1104], ["O", 0.5883, 0.4924, 0.143], ["O", 0.0535, 0.0943, 0.8963], ["O", 0.1808, 0.891, 0.7421], ["O", 0.1938, 0.6655, 0.442], ["O", 0.6381, 0.2504, 0.1818], ["Si", 0.1844, 0.1676, 0.5509], ["O", 0.946, 0.3905, 0.8729], ["Y", 0.7656, 0.3155, 0.5532], ["Si", 0.4719, 0.6696, 0.4119], ["Si", 0.3146, 0.3125, 0.2776], ["O", 0.2602, 0.0551, 0.5976], ["O", 0.2499, 0.5472, 0.6841], ["Y", 0.2888, 0.4564, 0.5179], ["O", 0.8346, 0.7486, 0.2424], ["O", 0.1225, 0.5319, 0.8512], ["Si", 0.1547, 0.4947, 0.1905], ["O", 0.0007, 0.0165, 0.339], ["Y", 0.6701, 0.9397, 0.9534], ["Si", 0.8777, 0.0446, 0.3759], ["O", 0.3397, 0.4591, 0.8867], ["O", 0.0428, 0.415, 0.675], ["O", 0.3793, 0.771, 0.4441], ["O", 0.7817, 0.6981, 0.4533], ["Y", 0.7873, 0.6679, 0.6326], ["O", 0.8514, 0.3285, 0.2065], ["Y", 0.4191, 0.4946, 0.0645], ["O", 0.7996, 0.6413, 0.8358], ["Si", 0.9829, 0.5149, 0.595], ["O", 0.3922, 0.9426, 0.7516], ["Si", 0.5164, 0.6052, 0.6455], ["Si", 0.1628, 0.1674, 0.8892], ["O", 0.9309, 0.8534, 0.8408], ["O", 0.7998, 0.1163, 0.2828], ["O", 0.5328, 0.7023, 0.2962], ["O", 0.4951, 0.3094, 0.9935], ["Si", 0.2135, 0.1024, 0.1314], ["Si", 0.1338, 0.0145, 0.3516], ["O", 0.7717, 0.8503, 0.6757], ["O", 0.98, 0.6467, 0.6558], ["O", 0.4054, 0.3701, 0.1997], ["O", 0.2387, 0.1827, 0.0049], ["O", 0.985, 0.7417, 0.4032], ["Si", 0.4348, 0.9905, 0.0907], ["O", 0.8558, 0.4795, 0.5724], ["O", 0.1832, 0.0006, 0.2288], ["O", 0.1627, 0.1377, 0.4164], ["O", 0.1502, 0.3015, 0.839], ["O", 0.2149, 0.4141, 0.2948], ["O", 0.6088, 0.5711, 0.9391], ["O", 0.2743, 0.1937, 0.2183], ["O", 0.9362, 0.9926, 0.6724], ["O", 0.8901, 0.2013, 0.0014], ["O", 0.3791, 0.3046, 0.3997], ["O", 0.066, 0.1591, 0.6122], ["Si", 0.8461, 0.934, 0.7496], ["Si", 0.6737, 0.497, 0.044], ["Si", 0.5454, 0.3365, 0.6516], ["O", 0.6342, 0.5974, 0.7164], ["O", 0.7778, 0.025, 0.8311], ["O", 0.4255, 0.5379, 0.3982], ["O", 0.6136, 0.7817, 0.8604], ["O", 0.8284, 0.9172, 0.3993], ["O", 0.3011, 0.9859, 0.0747], ["Si", 0.7711, 0.7202, 0.1265], ["Y", 0.089, 0.7444, 0.785], ["Si", 0.2546, 0.5519, 0.8198], ["Y", 0.9149, 0.3955, 0.0588], ["O", 0.8255, 0.7988, 0.0265], ["O", 0.4312, 0.7072, 0.0798], ["O", 0.6433, 0.7726, 0.1196], ["O", 0.9413, 0.9738, 0.0389], ["O", 0.6663, 0.3365, 0.7178], ["O", 0.877, 0.1305, 0.4924], ["O", 0.8646, 0.2157, 0.6906], ["O", 0.0807, 0.4211, 0.1052], ["O", 0.4313, 0.6842, 0.7101], ["O", 0.247, 0.5612, 0.1197], ["Si", 0.5684, 0.2091, 0.0659], ["Si", 0.0707, 0.6305, 0.3933], ["Si", 0.944, 0.8439, 0.9806], ["Y", 0.5359, 0.3771, 0.343], ["O", 0.1827, 0.8997, 0.4248], ["O", 0.4751, 0.468, 0.6342], ["O", 0.4789, 0.1211, 0.1162], ["O", 0.2649, 0.6864, 0.8805], ["O", 0.7794, 0.5797, 0.0918], ["O", 0.5814, 0.3109, 0.5227], ["O", 0.2518, 0.1069, 0.8062], ["Si", 0.8537, 0.7754, 0.3791], ["Si", 0.9871, 0.1043, 0.0164], ["O", 0.0772, 0.5914, 0.2608], ["O", 0.4783, 0.9032, 0.1945], ["Si", 0.9419, 0.124, 0.6214], ["Y", 0.7694, 0.2383, 0.8573], ["Y", 0.233, 0.753, 0.0846], ["Y", 0.4259, 0.796, 0.8531], ["O", 0.0487, 0.5185, 0.4759], ["O", 0.6477, 0.1362, 0.9795], ["O", 0.4923, 0.9397, 0.9781], ["O", 0.0595, 0.7705, 0.9943]]}, "run_times": ["r²SCAN and HSE06 on the channel's crystal in our DFT code (8 atoms): 8 s on 16 vCPUs (Intel Xeon).", "melt, quench and vibrations of the glass with PET-MAD, 6 runs (114 atoms): 1,018 to 1,078 s each on 4 vCPUs (Intel Xeon).", "r²SCAN relaxation of the glass in our DFT code, 6 runs (114 atoms): 362 to 572 s each on 16 vCPUs (AMD EPYC, Intel Xeon).", "levels of the glass in our DFT code, once with HSE06 and twice with dielectric-dependent PBE0, 6 runs (114 atoms): 192 to 746 s each on 16 vCPUs (AMD EPYC, Intel Xeon).", "melt and quench of the insulator on the channel with PET-MAD, 10 runs (277 atoms): 970 to 1,846 s each on 16 vCPUs (AMD EPYC, Intel Xeon).", "r²SCAN relaxation of the stack in our DFT code, 10 runs (373 atoms): 137 to 242 s each on 16 vCPUs (AMD EPYC, Intel Xeon)."]}